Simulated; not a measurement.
{"material": "amorphous Ta₀.₈Ti₀.₂O₂.₄ on Si", "family": "amorphous insulators on silicon, germanium and other cubic channels", "design": {"channel": "Si", "host": "Ta", "guest": "Ti", "share": 0.2, "nitrogen": 0}, "what": "band alignment of amorphous Ta₀.₈Ti₀.₂O₂.₄ and Si(001), as the mean of 10 stacks", "method": "A stack is periodic, with two abrupt interfaces on Si(001), and has no native oxide, interlayer, hydrogen or fixed charge. The insulator has just enough extra anions to take the electrons of the faces' cut bonds. The insulator was melted and quenched between the faces by the learned potential PET-MAD, with every mass set to 25 u, under restraints that keep the channel whole, its back bonds free of anions, the anions apart and the film unpolarised. Then r²SCAN relaxed it for up to about eight steps at one k-point, with the channel's inner planes held, and lined up the two sides by the potentials at their atoms. The insulator's edges are medians over 6 cells of the glass alone, which PET-MAD quenched and r²SCAN relaxed. They are from PBE0 with 1/ε∞ of exact exchange, in one snapshot of PET-MAD's zero-point and 300 K vibrations. The channel's edges are HSE06's at r²SCAN's lattice, with the valence edge raised as spin–orbit coupling raises r²SCAN's. The code is our DFT code, but for the channel's lattice and spin–orbit shift and the glass's ε∞, which are VASP's. The optical permittivity is from r²SCAN in VASP.", "check_against_measurements": {"summary": "This method failed its check, against internal photoemission from one group on 12 channels and photoemission from seven groups on silicon. Between channels, a change in the insulator's conduction edge over the channel's valence edge was 0.68 eV off (root mean square), where 0.5 was allowed and predicting no change gives 0.70. A change of insulator was 0.69 eV off for electrons, against 0.64, and 0.87 for holes, against 0.92. Without silica, both were about twice as far off as predicting no change. Against internal photoemission, the conduction edges of insulators other than silica lay 0.5 eV too low on silicon, on average, and 0.5 eV too high on germanium. Barriers for holes were 0.7 eV too high on average, and Al₂O₃'s and HfO₂'s on silicon 0.9 to 2.3 eV too high. Nine of the alloy channels weren't compared, SiGe among them. The channel's gap, which the barrier for electrons subtracts, is unchecked, as are the density, the permittivity and the bonds.", "properties": {}}, "caveats": ["The potential feels no long-range field, and it sets where the ions near the interface end up, and so the interface's dipole. Melting eight pairs again in r²SCAN moved their mean barriers by up to 0.7 eV, and the standard errors leave that out.", "A stack has a gap if r²SCAN gives it over 0.3 eV at its one k-point. The others are averaged in, and the mean is unsound if they are the majority.", "By our own rule, a cell is partly crystallised if its cations' strongest Bragg peak is over half a perfect crystal's. Glassy ones have 0.15 to 0.4 of it, and some lie between.", "The hybrid's gaps of these glasses can miss those of real films by about 2 eV either way. Silica's is 9.9 eV against a measured 8.9 (Afanas'ev and Stesmans, 2000)."], "against_photoemission": "This very pair wasn't compared. In the check's Ta₂O₅ on Si, the barrier for holes is 0.53 eV above one group's measured value. This design may miss by another amount.", "percent_of_stacks_with_a_gap": 90.0, "channel_gap_ev": 1.117, "values": {"electron_barrier_ev": 0.523, "hole_barrier_ev": 3.8, "insulator_gap_ev": 5.441, "density_g_cm3": 6.134, "optical_permittivity": 3.994}, "standard_errors_of_sampling": {"electron_barrier_ev": 0.106, "hole_barrier_ev": 0.106, "insulator_gap_ev": 0.085, "density_g_cm3": 0.039, "optical_permittivity": 0.03}, "standard_deviation_between_stacks_ev": 0.298, "with_the_glass_edges_from": {"r2scan": {"electron_barrier_ev": -0.185, "hole_barrier_ev": 2.897}, "hse06": {"electron_barrier_ev": 0.213, "hole_barrier_ev": 3.568}, "dielectric_dependent_pbe0_at_rest": {"electron_barrier_ev": 0.57, "hole_barrier_ev": 3.978}}, "partly_crystallised_but_counted_with_the_rest": {"stacks": "0 of 10", "cells_of_the_glass": "0 of 6"}, "definitions": "The barrier for holes is the channel's valence edge less the insulator's, and that for electrons is the insulator's conduction edge less the channel's. By our own rule, the glass's valence edge passes over one filled level for every 20 anions, which in oxides usually puts it 0.2 to 0.7 eV under the highest, and with nitrogen can put it further. Its conduction edge passes over up to as many empty levels that are spread over fewer than ten atoms.", "run_times": ["r²SCAN and HSE06 on the channel's crystal in our DFT code (8 atoms): 26 s on 16 vCPUs (Intel Xeon).", "melt, quench and vibrations of the glass with PET-MAD, 6 runs (102 atoms): 1,696 to 1,771 s each on 4 vCPUs (AMD EPYC).", "r²SCAN relaxation of the glass in our DFT code, 6 runs (102 atoms): 335 to 1,285 s each on 16 vCPUs (AMD EPYC, Intel Xeon).", "levels of the glass in our DFT code, once with HSE06 and twice with dielectric-dependent PBE0, 6 runs (102 atoms): 290 to 463 s each on 16 vCPUs (AMD EPYC, Intel Xeon).", "melt and quench of the insulator on the channel with PET-MAD, 10 runs (206 atoms): 514 to 910 s each on 16 vCPUs (AMD EPYC, Intel Xeon).", "r²SCAN relaxation of the stack in our DFT code, 10 runs (206 atoms): 145 to 740 s each on 16 vCPUs (AMD EPYC, Intel Xeon)."]}